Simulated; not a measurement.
{"formula": "BiCuW2O8", "space_group": "P-1", "property": "elastic stiffness", "method": {"name": "r²SCAN, from the stresses under strains of about 1% with the atoms relaxed, at 0 K", "program": "dft", "known_error": "In our tests of r²SCAN on semiconductors and insulators without moments, the bulk modulus was typically 6% from the measured one (167 crystals), and the shear modulus 4%, mostly too high (57)."}, "notes": ["The constants are the independent ones, in Voigt's notation, with x along a and y in the plane of a and b.", "The first three moduli are a polycrystal's, as Hill's means of Reuss's and Voigt's bounds, and they give the sound speeds and the Debye temperature. The hydrostatic bulk modulus is a single crystal's, in the limit of zero pressure. The minimum conductivity is Cahill's estimate of what vibrations alone would carry in the same solid fully disordered, at high temperature, and isn't the crystal's.", "An elastically stable crystal can still have unstable vibrations.", "The values leave out spin–orbit coupling.", "The remaining notes are on the crystal's structure and ground state.", "A measured crystal that otherwise matches it is reported with a distortion to a lower symmetry, which the calculated one lacks.", "r²SCAN binds monovalent Cu in oxides too weakly against divalent Cu and the metal, by about 0.1 eV for each Cu atom in our test against measurement. So it makes Cu₂O unstable against CuO and Cu, though the real one is stable.", "r²SCAN puts Cu's and Ag's filled d levels too high, so such a compound's gap is typically 0.8 to 1.5 eV too narrow, and can close.", "With spin–orbit coupling a gap in r²SCAN is usually too narrow, so it needn't be nearer the real one than the gap without."], "structure": {"cell": {"a": 5.01, "b": 6.052, "c": 6.161, "alpha": 109.45, "beta": 92.08, "gamma": 112.49}, "sites": [["Bi", "1a", 0, 0, 0], ["Cu", "1f", 0.5, 0, 0.5], ["W", "2i", 0.2443, 0.4767, 0.6667], ["O", "2i", 0.003, 0.254, 0.7759], ["O", "2i", 0.032, 0.6899, 0.6623], ["O", "2i", 0.4608, 0.2968, 0.5227], ["O", "2i", 0.4965, 0.7255, 0.9244]], "relaxed_in": "r²SCAN", "starting_structure": "a measured one from the Crystallography Open Database"}, "values": {"bulk_modulus_GPa": 90.8, "shear_modulus_GPa": 45.3, "young_modulus_GPa": 117, "poisson_ratio": 0.29, "elastically_stable": true, "elastic_constants_GPa": {"C11": 162, "C12": 86.3, "C13": 49.1, "C22": 220, "C23": 77.5, "C33": 110, "C44": 51.9, "C55": 54.3, "C66": 49.4, "C14": 10.6, "C15": 15.5, "C16": -9.0, "C24": 2.2, "C25": 10.1, "C26": -38.7, "C34": 8.5, "C35": -13.8, "C36": -20.1, "C45": -14.1, "C46": 0.1, "C56": 8.8}, "density_g_per_cm3": 7.98, "hydrostatic_bulk_modulus_GPa": 79.8, "bulk_modulus_bounds_GPa": [79.8, 102], "shear_modulus_bounds_GPa": [41.0, 49.7], "universal_anisotropy_index": 1.3, "bulk_over_shear_modulus": 2.0, "young_moduli_along_x_y_z_GPa": [115, 128, 72.3], "linear_compressibilities_along_x_y_z_per_TPa": [3.66, 1.41, 7.47], "longitudinal_sound_speed_km_per_s": 4.35, "transverse_sound_speed_km_per_s": 2.38, "mean_sound_speed_km_per_s": 2.66, "debye_temperature_K": 334, "minimum_lattice_thermal_conductivity_W_per_m_K": 0.9}, "ground_state": {"method": "r²SCAN", "program": "dft", "energy_above_hull_meV_per_atom": 28, "magnetic_order": "none"}, "notes_on_the_results": {"notes": ["The remaining notes are on the crystal's structure and ground state.", "The crystal's relaxation began in space group P1 with 12 atoms in the primitive cell, and ended within 0.03 Å of the higher symmetry of space group P-1."]}, "run_times": {"this_property": ["r²SCAN relaxation in a fixed cell for the elastic constants, 13 runs (12 atoms, 120 k-points): from 12 s (1 step) to 33 s (6 steps) on 16 vCPUs (AMD EPYC), summing to 5.2 min."]}}